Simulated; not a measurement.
{"formula": "K2VF5·H2O", "space_group": "C2/c", "property": "infrared spectrum", "method": {"name": "r²SCAN+U (U = 1 eV on V), from the harmonic vibrations at Γ and the Born charges, with those charges from Berry phases, and with the electronic permittivity in PBEsol+U (U = 2.4 eV on V)", "program": "dft", "known_error": "In our tests of r²SCAN on 200 measured infrared and Raman lines of 41 crystals, half of the frequencies were within 1.6% and nine in ten within 7%, soft ones worst, but no intensity was compared with a measurement; none of those tests was on a magnet."}, "notes": ["By symmetry, the optical modes are 15Ag + 18Bg, seen in Raman spectra alone; and 14Au + 16Bu, seen in infrared spectra alone.", "Only a few kinds of bond are examined in naming a mode's motion, so it may also stretch others.", "The lines are at their harmonic, transverse frequencies, and a negative one is imaginary. Stability away from Γ wasn't calculated. Intensities are areas, averaged over directions and for a mole of the formula as it's written. A relative one has the largest as 100, and is null where symmetry forbids the line. Brackets give the direction of the field that is absorbed. Only the main shares of the kinetic energy are given.", "Harmonic stretches of bonds to H lie several per cent above the real ones.", "The remaining notes are on the crystal's structure and ground state.", "In our tests on five chlorides and bromides, the gap in r²SCAN with a U was up to 1.5 eV too narrow. We have tested no fluoride, whose gap may be several eV too narrow.", "r²SCAN+U can choose the wrong magnetic order, or give one to a crystal that really has none."], "caution": "Some of these results are doubtful; see the notes after them.", "values": {"infrared_active_lines": 30, "strongest_line_cm-1": null, "as_calculated_for_the_unstable_structure": {"strongest_line_cm-1": 3345, "its_intensity_km_per_mol": 2948, "total_intensity_km_per_mol": 6235, "highest_polar_longitudinal_frequency_cm-1": 3412, "lines": [{"frequency_cm-1": -38, "symmetry": "Bg", "relative_intensity": null, "raman_active": true, "kinetic_energy": "O 63%, F 20%", "motion": "shifts H₂O groups"}, {"frequency_cm-1": 23, "symmetry": "Bu (⊥ b)", "relative_intensity": 0, "raman_active": false, "kinetic_energy": "O 67%, F 24%", "motion": "shifts H₂O groups"}, {"frequency_cm-1": 72, "symmetry": "Ag", "relative_intensity": null, "raman_active": true, "kinetic_energy": "F 46%, K 43%"}, {"frequency_cm-1": 89, "symmetry": "Bg", "relative_intensity": null, "raman_active": true, "kinetic_energy": "F 58%, V 18%, K 16%"}, {"frequency_cm-1": 97, "symmetry": "Bu (⊥ b)", "relative_intensity": 0, "raman_active": false, "kinetic_energy": "K 64%, F 27%"}, {"frequency_cm-1": 104, "symmetry": "Ag", "relative_intensity": null, "raman_active": true, "kinetic_energy": "K 73%"}, {"frequency_cm-1": 109, "symmetry": "Au (∥ b)", "relative_intensity": 0, "raman_active": false, "kinetic_energy": "K 51%, F 48%"}, {"frequency_cm-1": 112, "symmetry": "Bg", "relative_intensity": null, "raman_active": true, "kinetic_energy": "F 64%"}, {"frequency_cm-1": 118, "symmetry": "Au (∥ b)", "relative_intensity": 0, "raman_active": false, "kinetic_energy": "K 52%, F 48%"}, {"frequency_cm-1": 123, "symmetry": "Bg", "relative_intensity": null, "raman_active": true, "kinetic_energy": "K 85%"}, {"frequency_cm-1": 125, "symmetry": "Bu (⊥ b)", "relative_intensity": 3, "raman_active": false, "kinetic_energy": "K 60%, F 27%"}, {"frequency_cm-1": 132, "symmetry": "Bg", "relative_intensity": null, "raman_active": true, "kinetic_energy": "K 73%, F 17%"}, {"frequency_cm-1": 134, "symmetry": "Ag", "relative_intensity": null, "raman_active": true, "kinetic_energy": "F 52%, K 45%"}, {"frequency_cm-1": 139, "symmetry": "Bu (⊥ b)", "relative_intensity": 3, "raman_active": false, "kinetic_energy": "K 57%, F 33%"}, {"frequency_cm-1": 142, "symmetry": "Ag", "relative_intensity": null, "raman_active": true, "kinetic_energy": "K 85%"}, {"frequency_cm-1": 146, "symmetry": "Au (∥ b)", "relative_intensity": 0, "raman_active": false, "kinetic_energy": "K 89%"}, {"frequency_cm-1": 149, "symmetry": "Bg", "relative_intensity": null, "raman_active": true, "kinetic_energy": "F 67%, K 16%"}, {"frequency_cm-1": 153, "symmetry": "Bg", "relative_intensity": null, "raman_active": true, "kinetic_energy": "K 69%, F 24%"}, {"frequency_cm-1": 154, "symmetry": "Bu (⊥ b)", "relative_intensity": 2, "raman_active": false, "kinetic_energy": "F 68%, K 20%"}, {"frequency_cm-1": 161, "symmetry": "Ag", "relative_intensity": null, "raman_active": true, "kinetic_energy": "K 46%, F 34%, V 16%"}, {"frequency_cm-1": 164, "symmetry": "Bu (⊥ b)", "relative_intensity": 0, "raman_active": false, "kinetic_energy": "F 84%"}, {"frequency_cm-1": 168, "symmetry": "Au (∥ b)", "relative_intensity": 3, "raman_active": false, "kinetic_energy": "K 71%, F 15%"}, {"frequency_cm-1": 177, "symmetry": "Bg", "relative_intensity": null, "raman_active": true, "kinetic_energy": "F 79%"}, {"frequency_cm-1": 191, "symmetry": "Bg", "relative_intensity": null, "raman_active": true, "kinetic_energy": "F 71%"}, {"frequency_cm-1": 213, "symmetry": "Ag", "relative_intensity": null, "raman_active": true, "kinetic_energy": "F 92%"}, {"frequency_cm-1": 214, "symmetry": "Bu (⊥ b)", "relative_intensity": 3, "raman_active": false, "kinetic_energy": "F 78%"}, {"frequency_cm-1": 216, "symmetry": "Au (∥ b)", "relative_intensity": 0, "raman_active": false, "kinetic_energy": "F 98%"}, {"frequency_cm-1": 228, "symmetry": "Bg", "relative_intensity": null, "raman_active": true, "kinetic_energy": "F 82%"}, {"frequency_cm-1": 231, "symmetry": "Bu (⊥ b)", "relative_intensity": 1, "raman_active": false, "kinetic_energy": "F 87%"}, {"frequency_cm-1": 239, "symmetry": "Bu (⊥ b)", "relative_intensity": 2, "raman_active": false, "kinetic_energy": "F 63%, O 18%"}, {"frequency_cm-1": 245, "symmetry": "Bg", "relative_intensity": null, "raman_active": true, "kinetic_energy": "F 62%, O 19%"}, {"frequency_cm-1": 262, "symmetry": "Bg", "relative_intensity": null, "raman_active": true, "kinetic_energy": "F 85%"}, {"frequency_cm-1": 267, "symmetry": "Bu (⊥ b)", "relative_intensity": 0, "raman_active": false, "kinetic_energy": "F 85%"}, {"frequency_cm-1": 267, "symmetry": "Au (∥ b)", "relative_intensity": 0, "raman_active": false, "kinetic_energy": "F 95%"}, {"frequency_cm-1": 274, "symmetry": "Ag", "relative_intensity": null, "raman_active": true, "kinetic_energy": "F 86%"}, {"frequency_cm-1": 277, "symmetry": "Ag", "relative_intensity": null, "raman_active": true, "kinetic_energy": "F 79%"}, {"frequency_cm-1": 295, "symmetry": "Au (∥ b)", "relative_intensity": 3, "raman_active": false, "kinetic_energy": "F 76%, V 19%"}, {"frequency_cm-1": 339, "symmetry": "Bu (⊥ b)", "relative_intensity": 4, "raman_active": false, "kinetic_energy": "O 46%, F 37%"}, {"frequency_cm-1": 344, "symmetry": "Bg", "relative_intensity": null, "raman_active": true, "kinetic_energy": "F 49%, O 38%"}, {"frequency_cm-1": 389, "symmetry": "Ag", "relative_intensity": null, "raman_active": true, "kinetic_energy": "F 62%, O 34%"}, {"frequency_cm-1": 400, "symmetry": "Au (∥ b)", "relative_intensity": 0, "raman_active": false, "kinetic_energy": "F 57%, O 38%"}, {"frequency_cm-1": 425, "symmetry": "Ag", "relative_intensity": null, "raman_active": true, "kinetic_energy": "F 93%", "motion": "stretches V–F"}, {"frequency_cm-1": 441, "symmetry": "Au (∥ b)", "relative_intensity": 4, "raman_active": false, "kinetic_energy": "F 87%", "motion": "stretches V–F"}, {"frequency_cm-1": 475, "symmetry": "Au (∥ b)", "relative_intensity": 5, "raman_active": false, "kinetic_energy": "F 34%, V 34%, O 28%"}, {"frequency_cm-1": 487, "symmetry": "Bu (⊥ b)", "relative_intensity": 17, "raman_active": false, "kinetic_energy": "F 52%, V 47%", "motion": "stretches V–F"}, {"frequency_cm-1": 493, "symmetry": "Ag", "relative_intensity": null, "raman_active": true, "kinetic_energy": "V 42%, F 40%, O 17%", "motion": "stretches V–F"}, {"frequency_cm-1": 499, "symmetry": "Bg", "relative_intensity": null, "raman_active": true, "kinetic_energy": "F 51%, V 46%", "motion": "stretches V–F"}, {"frequency_cm-1": 515, "symmetry": "Bu (⊥ b)", "relative_intensity": 17, "raman_active": false, "kinetic_energy": "F 54%, V 45%", "motion": "stretches V–F"}, {"frequency_cm-1": 520, "symmetry": "Bg", "relative_intensity": null, "raman_active": true, "kinetic_energy": "F 53%, V 42%", "motion": "stretches V–F"}, {"frequency_cm-1": 526, "symmetry": "Ag", "relative_intensity": null, "raman_active": true, "kinetic_energy": "F 86%", "motion": "stretches V–F"}, {"frequency_cm-1": 529, "symmetry": "Au (∥ b)", "relative_intensity": 0, "raman_active": false, "kinetic_energy": "F 94%", "motion": "stretches V–F"}, {"frequency_cm-1": 681, "symmetry": "Bu (⊥ b)", "relative_intensity": 10, "raman_active": false, "kinetic_energy": "H 95%", "motion": "turns H₂O groups"}, {"frequency_cm-1": 695, "symmetry": "Bg", "relative_intensity": null, "raman_active": true, "kinetic_energy": "H 92%", "motion": "turns H₂O groups"}, {"frequency_cm-1": 809, "symmetry": "Bu (⊥ b)", "relative_intensity": 6, "raman_active": false, "kinetic_energy": "H 92%", "motion": "turns H₂O groups"}, {"frequency_cm-1": 811, "symmetry": "Ag", "relative_intensity": null, "raman_active": true, "kinetic_energy": "H 99%", "motion": "turns H₂O groups"}, {"frequency_cm-1": 814, "symmetry": "Au (∥ b)", "relative_intensity": 0, "raman_active": false, "kinetic_energy": "H 99%", "motion": "turns H₂O groups"}, {"frequency_cm-1": 845, "symmetry": "Bg", "relative_intensity": null, "raman_active": true, "kinetic_energy": "H 91%", "motion": "turns H₂O groups"}, {"frequency_cm-1": 1611, "symmetry": "Au (∥ b)", "relative_intensity": 1, "raman_active": false, "kinetic_energy": "H 93%", "motion": "bends H₂O groups"}, {"frequency_cm-1": 1618, "symmetry": "Ag", "relative_intensity": null, "raman_active": true, "kinetic_energy": "H 93%", "motion": "bends H₂O groups"}, {"frequency_cm-1": 3316, "symmetry": "Ag", "relative_intensity": null, "raman_active": true, "kinetic_energy": "H 96%", "motion": "stretches O–H symmetrically"}, {"frequency_cm-1": 3345, "symmetry": "Bu (⊥ b)", "relative_intensity": 100, "raman_active": false, "kinetic_energy": "H 91%", "motion": "stretches O–H antisymmetrically"}, {"frequency_cm-1": 3349, "symmetry": "Au (∥ b)", "relative_intensity": 27, "raman_active": false, "kinetic_energy": "H 96%", "motion": "stretches O–H symmetrically"}, {"frequency_cm-1": 3354, "symmetry": "Bg", "relative_intensity": null, "raman_active": true, "kinetic_energy": "H 91%", "motion": "stretches O–H antisymmetrically"}]}}, "structure": {"cell": {"a": 9.617, "b": 7.991, "c": 7.845, "beta": 98.14}, "sites": [["K", "8f", 0.1994, 0.0047, 0.0367], ["V", "4e", 0, 0.2977, 0.25], ["O", "4e", 0, 0.5587, 0.25], ["H", "8f", 0.0297, 0.3729, 0.6574], ["F", "4e", 0, 0.0501, 0.25], ["F", "8f", 0.0807, 0.2958, 0.4893], ["F", "8f", 0.1846, 0.3036, 0.1865]], "relaxed_in": "r²SCAN+U (U = 1 eV on V)", "starting_structure": "a measured one from the Crystallography Open Database"}, "ground_state": {"method": "r²SCAN+U", "program": "dft", "energy_above_hull_meV_per_atom": 0, "magnetic_order": "ferromagnetic", "kind_of_order_is_decided_in_this_method": false}, "notes_on_the_results": {"notes": ["HSE06 gave no electronic permittivity. The electrons, or their response, did not reach self-consistency. So PBEsol stood in for HSE06, with a U of 2.4 eV on V. In our tests PBEsol+U's value was 8 to 34% above HSE06's in seven magnets, and 81% in one with a narrow gap, so it doesn't compare well with another crystal's in HSE06.", "No line or strength counts as a value, since the structure is unstable.", "The Born charges, as means over directions and each element's atoms, are 1.17 for K, 3.00 for V, −1.13 for O, 0.66 for H and −1.11 for F. A line's dipole needn't follow from the mean Born charges, since their principal values run from −1.38 to −0.78 for O, from 0.22 to 1.40 for H and from −1.87 to −0.71 for F.", "An imaginary frequency means that in r²SCAN+U the crystal would distort along that vibration. Moving the atoms along the vibration at 38i cm⁻¹ would lower the space group to P-1.", "The polar mode at 23 cm⁻¹ is so soft that a small error in the forces would move it far.", "The remaining notes are on the crystal's structure and ground state.", "The magnetic order is undecided, since the lowest states are too close to rank with confidence."]}, "run_times": {"this_property": ["r²SCAN+U finite-difference Γ-point phonons with their ground state (22 atoms, 60 k-points, spin-polarised): 25 min on 16 vCPUs (AMD EPYC).", "r²SCAN+U single point with Berry-phase polarisation, 37 runs (22 atoms, 100 k-points, spin-polarised): 14 to 86 s each on 16 vCPUs, summing to 23 min.", "HSE06 single point (22 atoms, 18 k-points, spin-polarised): 2.5 min on 16 vCPUs (AMD EPYC).", "HSE06 DFPT permittivity and Born charges with their ground state, stopped by an error, 2 runs (22 atoms, 18 k-points, spin-polarised): 5.3 to 6.3 min each on 32 vCPUs (AMD EPYC).", "PBEsol+U single point, 4 runs (22 atoms, spin-polarised): from 9 s (18 k-points, light settings) to 16 s (32 k-points) on 4 vCPUs (AMD EPYC), summing to 49 s.", "PBEsol+U single point (22 atoms, 147 k-points, spin-polarised): 15 s on 16 vCPUs (AMD EPYC).", "PBEsol+U search for the lowest filling of the orbitals, 2 runs (22 atoms, 8 k-points, spin-polarised, light settings): 7 to 66 s each on 4 vCPUs (AMD EPYC).", "PBEsol+U single point with band energies, 2 runs (22 atoms, 147 k-points, spin-polarised): 12 s (bands at 13 k-points) and 22 s (bands at 90 k-points) on 16 vCPUs (AMD EPYC).", "PBEsol+U DFPT permittivity and Born charges with their ground state (22 atoms, 60 k-points, 60-point k-mesh for the field's response in a reduced basis, spin-polarised): 4.1 min on 16 vCPUs (AMD EPYC).", "Together these used 21 vCPU-hours."]}}